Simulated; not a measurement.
{"material": "amorphous Si₅₇H₃₅C₈ at 2.213 g/cm³", "nominal_atomic_percent": {"C": 8.0, "H": 35.0, "Si": 57.0}, "how_its_cells_were_made": "Learned potentials (NEPs) cooled 6 melts of about 132 atoms (starting temperature 2100 to 3300 K) at 4.6 to 7.3 K/ps, at the stated density. Of several coolings of each, the amorphous one of lowest energy was annealed by the learned potential PET-MAD. The amorphous ones were 6 from NEP89. VASP, in r²SCAN+rVV10 without spin, then relaxed each glass's atoms at 0 K. Springs hindered gas molecules from forming while it was hot. The density is an input. So fast a quench leaves far more dangling bonds than a real film has, and the composition may really crystallise or unmix.", "caution": "Some of these results are doubtful; see the notes after them.", "remarks": ["Some of these results are doubtful; see the notes after them."], "cell": "Number 5 of 6. One cell's values scatter about the glass's.", "atoms_in_the_cell": {"C": 11, "H": 46, "Si": 75}, "structure": {"method": "A learned potential's quench, last relaxed in r²SCAN+rVV10 by our DFT code.", "cubic_cell_side_angstrom": 11.969, "positions_angstrom": {"C": [[5.0, 3.56, 9.52], [9.09, 3.34, 5.44], [6.24, 2.73, 9.77], [8.63, 1.05, 3.27], [6.94, 6.8, 4.81], [6.27, 6.52, 1.66], [5.75, 2.73, 6.24], [7.36, 4.08, 3.1], [4.62, 11.54, 5.81], [7.45, 3.4, 9.18], [7.69, 11.82, 6.26]], "H": [[9.7, 3.81, 4.67], [11.34, 11.07, 2.71], [8.3, 2.79, 4.96], [5.24, 11.21, 4.99], [6.82, 4.15, 0.28], [5.07, 1.86, 0.44], [7.21, 10.95, 5.81], [7.2, 0.75, 5.92], [5.11, 0.4, 6.3], [4.53, 10.72, 6.51], [6.94, 3.64, 2.19], [5.62, 6.42, 9.6], [8.46, 2.07, 0.92], [6.5, 9.09, 6.13], [4.63, 0.43, 8.33], [8.44, 4.06, 3.02], [8.84, 0.79, 4.3], [8.37, 2.87, 9.44], [9.25, 1.45, 7.38], [4.81, 4.24, 10.36], [6.12, 1.73, 9.35], [5.49, 2.15, 5.35], [6.38, 2.6, 10.84], [5.21, 2.33, 2.72], [7.5, 4.42, 9.55], [7.58, 5.39, 7.15], [8.73, 11.84, 5.93], [10.3, 0.98, 0.74], [8.07, 0.98, 8.74], [3.92, 6.26, 8.88], [8.84, 0.19, 2.64], [7.58, 1.33, 3.17], [9.26, 1.89, 2.96], [4.12, 2.93, 9.37], [8.66, 4.13, 6.06], [5.1, 4.19, 8.63], [6.83, 2.88, 6.25], [10.34, 1.38, 9.03], [4.91, 0.42, 3.46], [7.04, 3.42, 3.9], [6.07, 7.19, 7.34], [5.48, 2.16, 7.13], [4.39, 8.79, 6.97], [7.39, 3.44, 8.09], [8.35, 1.18, 10.7], [7.03, 6.12, 11.01]], "Si": [[2.57, 3.76, 6.19], [1.71, 8.13, 6.3], [4.47, 4.95, 4.03], [11.32, 3.67, 7.72], [1.54, 3.17, 8.17], [1.51, 7.27, 1.97], [4.5, 9.27, 8.36], [7.25, 5.57, 0.39], [1.05, 6.72, 8.04], [2.92, 6.61, 3.71], [11.45, 0.7, 5.29], [9.52, 5.73, 0.89], [6.42, 6.04, 6.47], [1.31, 5.29, 4.91], [9.3, 10.8, 0.3], [10.58, 10.49, 5.24], [11.39, 6.92, 9.76], [3.18, 10.29, 1.87], [10.19, 6.05, 3.11], [10.02, 7.19, 6.63], [11.45, 7.98, 2.72], [11.44, 0.83, 9.87], [1.18, 1.46, 1.23], [3.62, 8.38, 4.97], [1.2, 0.0, 6.75], [6.73, 8.31, 1.35], [0.22, 9.3, 11.55], [11.71, 5.61, 6.55], [4.82, 4.37, 6.21], [4.4, 6.32, 1.6], [10.56, 7.62, 11.87], [2.73, 11.81, 10.53], [8.5, 8.68, 11.92], [10.15, 4.59, 9.49], [8.04, 8.22, 9.7], [2.34, 10.08, 3.98], [5.77, 7.89, 9.67], [8.78, 7.26, 4.63], [8.92, 9.55, 3.88], [1.16, 5.11, 1.32], [2.52, 2.13, 4.47], [10.42, 10.01, 2.18], [2.06, 8.09, 10.75], [1.96, 4.0, 10.24], [2.9, 2.38, 11.66], [5.21, 11.4, 2.4], [11.97, 4.35, 3.22], [10.2, 3.85, 11.66], [9.24, 6.52, 8.73], [10.64, 9.37, 7.25], [2.64, 6.1, 9.59], [0.93, 9.86, 7.58], [0.43, 1.98, 3.46], [6.5, 5.71, 3.34], [8.1, 0.84, 0.16], [3.34, 4.25, 1.06], [1.53, 11.2, 0.5], [0.35, 9.04, 4.6], [5.23, 8.93, 11.65], [2.91, 11.95, 5.22], [6.7, 9.76, 3.15], [7.67, 11.68, 8.11], [5.97, 8.44, 4.9], [3.94, 3.06, 2.93], [11.27, 1.83, 11.95], [10.13, 2.2, 6.47], [9.13, 10.04, 8.82], [10.69, 10.68, 10.41], [0.16, 5.06, 11.14], [5.52, 11.29, 8.78], [1.53, 0.98, 8.82], [2.45, 9.79, 9.3], [3.28, 8.23, 0.76], [5.87, 0.59, 0.54], [4.96, 11.16, 10.98]]}}, "density": {"method": "It's an input.", "g_per_cm3": 2.21}, "pressure": {"method": "The static pressure at that density, in r²SCAN+rVV10 by our DFT code.", "known_error": "It was within 1.5 GPa of VASP's in 19 films. It depends on the quench, and isn't a prediction of a deposited film's stress.", "gpa": 6.4}, "thermal_conductivity": {"method": "Calculated by the harmonic theory of Allen and Feldman, in r²SCAN+rVV10 without spin, by our plane-wave PAW DFT code. That relaxed the cell's atoms again at its volume, to 0.003 eV/Å, and found its force constants by perturbation theory, at 500 eV and the k-point (¼, ¼, ¼). They were interpolated to 4×4×4 wavevectors. The long-ranged forces of the Born charges are left out in this cell, where the filled and empty levels at that k-point, which may be a defect's, lie within 0.5 eV, and the levels there are smeared by 0.05 eV. A mode's diffusivity sums its couplings to the others by the heat flux, and we gave that sum's delta function a Gaussian's standard deviation of 1.1 meV, which is four spacings of the lower half of the modes. The modes have Bose–Einstein statistics, and the structure is frozen at every temperature. Anharmonicity, the long free paths of sound waves, any electrons' heat and a film's interfaces are left out.", "known_error": "It failed its check, and can read far too low. For 17 films of silicon nitride, silicon and carbon at room temperature, it gave a median 0.7 of the measured value, and 0.4 to 1.0 for eight in ten. It told them apart no better than one constant does. Hydrogenated silicon came out at a third of the measured value, and a bulk diamond-like carbon at under a tenth. Three carbon films read 0.8 to 1.5 at room temperature, and 0.4 to 0.9 at 100 K.", "at_300_k_w_per_m_k": 0.617, "along_x_y_and_z_at_300_k_w_per_m_k": [0.641, 0.573, 0.637], "by_temperature_w_per_m_k": {"100 K": 0.378, "150 K": 0.487, "200 K": 0.552, "250 K": 0.591, "300 K": 0.617, "400 K": 0.647, "500 K": 0.662, "600 K": 0.671}}, "notes_on_the_results": {"caution": ["Some or all of this glass's cells have partly unmixed, into domains about as wide as a cell. So the values can depend on the cell's size, and needn't be a uniform glass's."], "remarks": ["The cells together hold free molecules, which a real film might lose: 3 C3H8, 12 CH4."]}, "run_times": ["r²SCAN+rVV10 relaxation, perturbation theory and Allen–Feldman sums in our DFT code (132 atoms): 2,892 s on 16 vCPUs (AMD EPYC)."]}